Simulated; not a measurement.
{"formula": "KOs2O6", "space_group": "Fd-3m", "property": "the elastic constants, and the bulk, shear and Young's moduli, in HSE06", "method": {"name": "small strains in HSE06, starting from the crystal as relaxed in HSE06", "program": "dft", "run_in": "HSE06", "in_general": "The crystal is relaxed in HSE06, with D3 dispersion if its ground state is in HSE06+D3 or has layers, chains or molecules, and strained slightly along each independent direction, in its magnetic order. Each cell's atoms are relaxed on a coarse k-mesh, and r²SCAN's change of stress on a fine one corrects for that, except in magnetic, correlated or nearly gapless insulators. The moduli are Hill's means at 0 K. The DFT code relaxes the crystal and each strained cell's atoms, and gives the stresses. Our own scripts combine them and fit the constants."}, "values": {"bulk_modulus_in_HSE06_in_GPa": null, "shear_modulus_in_HSE06_in_GPa": null, "Young's_modulus_in_HSE06_in_GPa": null}, "structure": {"origin_choice": 2, "cell": {"a": 10.077}, "sites": [["K", "8a", 0.125, 0.125, 0.125], ["Os", "16d", 0.5, 0.5, 0.5], ["O", "48f", 0.4336, 0.125, 0.125]], "relaxed_in": "HSE06", "starting_structure": "a measured one from the Crystallography Open Database"}, "notes_on_the_results": {"notes": ["There are no elastic constants in HSE06. The strained cells are first relaxed in r²SCAN, from HSE06's structure. There a strain of about 2% moves atoms by up to 0.30 Å, too far for the stresses to be taken as linear in it. So in that functional, and at that lattice, the crystal is very soft along that motion, or unstable. Atoms of the site K move furthest, one of them roughly along c, under the strain ε₃ = +2%, ε₆ = −3%."], "on_the_method": {"caveats": ["Its ground state is ferrimagnetic by opposed spins, unequal in size or number, on sites that are all alike in the starting structure."]}}, "run_times": {"this_calculation": ["r²SCAN relaxation in a fixed cell for the elastic constants, 10 runs (36 atoms, 384 k-points, spin-polarised): from 15 min (9 steps) to 3.2 h (19 steps) on 16 vCPUs, summing to 12 h."]}}